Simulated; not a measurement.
{"what": "The passage of one Y atom through graphene with a Stone–Wales defect.", "series": ["Metals through graphene with a Stone–Wales defect (the metal changes)", "Y through openings in graphene (the opening changes)", "Y through sheets with a Stone–Wales defect (the sheet changes)"], "method": "Plane-wave PAW DFT in our DFT code, with a smooth cutoff about 390 eV, Gaussian smearing of 0.05 eV, a dipole correction and a search for lower electronic states at each minimum and top. Structures, and every value that names no other method, are from r²SCAN+rVV10 on a shifted 2×2 k-mesh, at its own lattice constant. The values of HSE06+rVV10, rev-vdW-DF2, RPBE are single points at those structures, and not their own minima or saddles. HSE06's rVV10 has our DFT code's own fitted damping. RPBE has no dispersion. Each value under energies includes the change that r²SCAN+rVV10 gave on a shifted 4×4 k-mesh. The periodic cell is neutral, with one guest, and the sheet free-standing, with no substrate, metal film or field. Energies are static, with no zero-point or thermal terms, and with collinear spin and no spin–orbit coupling.", "search": "The learned potential PET-MAD-S 1.6 proposed the structures: it dropped the atom on up to ten spots of each face (or of one, where they're alike) and put it at 16 random places in the sheet, all within 2.5 Å of the defect's middle, and relaxed 14 ways through, of which 1 had its minima relaxed in DFT. The minima and tops given here were then relaxed in r²SCAN+rVV10, with every atom free and the cell fixed, the tops by a climbing elastic band. The atom was also dropped into the widest channel in r²SCAN+rVV10 itself. The path is the lowest over all those hops, which may be joined through copies by symmetry. Hops that looked far lower than the highest weren't climbed. No path was tried on which the atom stays behind in place of one of the sheet's, so a lower route may exist.", "lab_check": "The barriers are unchecked, as we found no measured one for a metal's passage through a known opening. Against related measurements, mostly on supported sheets or bulk crystals, r²SCAN+rVV10 missed two of our marks. Taking a top under the free atom's energy plus 0.3 eV as passable, it gave 4 of 5 reported outcomes (3 of them inferred with DFT's help), but not the only one that was blocked, Au at bilayer silica. For K on graphene it gave a binding 46% (0.46 eV) stronger, and a height just over 7% lower, than those on graphite, against marks of 25% and 7%. It met our marks on 6 bond lengths in graphene's holes (1.2% off on average; 4 are EXAFS fits of N-doped carbon powders) and on adatoms' sites and magnetism (5 of 6 right, but not Co's site).", "known_errors": "The search can miss a lower path or minimum. A second one, with other random starts and twice the effort, moved 5 of 58 random cases' barriers by over 0.1 eV: one down by 0.4 eV (53%), and four up by 8 to 14%. Another learned potential led DFT to a barrier over 0.1 eV lower in 2 of 27 (by 4 to 5%), and to such a deeper minimum in 1 of 28 (by 7% of its binding). Cells about twice as large moved 10 barriers by 0.05 eV on average (1.5% of their mean, but 45% of the smallest), and their binding energies by up to 7%, though the cases that depend most on the k-mesh weren't among them. In 4 cases VASP, on the same structures, differed by up to 0.02 eV in the barrier (at most 8%) and up to 0.13 eV in the binding energy (29% of that one).", "definitions": "A minimum counts if the guest has pulled none of the sheet's atoms from its place and lies within 3.3 Å of the defect's axis, or else only where no other was found. A landing is the lowest such one that an atom dropped from that side relaxed into, which can lie within the sheet, or at which the proposed paths stopped at over 0.5 Å from the middle on that side, if the way from there has the same top. A barrier is the path's top over that landing, so it leaves out the energy to get away again afterwards. The binding energy is the free atom's and the empty sheet's, less that of the deepest minimum that counts, which needn't lie on the path. A height is over the sheet's middle plane, as that lies about the atom. The solid metal is hcp Y.", "empty_sheet": {"cell": "C72", "unstrained_lattice_constant_A": 2.455, "faces_are_alike": true, "widest_straight_channel_radius_to_the_nuclei_A": 1.5, "buckling_A": 1.22, "cell_moment_muB": {"r²SCAN+rVV10": 0.0, "HSE06+rVV10": 0.0, "rev-vdW-DF2": 0.0, "RPBE": 0.0}, "work_function_of_the_upper_face_eV": 4.31, "about": "This is the lowest form that was found from starts near the plain cut. One whose atoms have hopped to other sites could be lower.", "largest_move_as_the_opening_relaxed_A": 0.65}, "free_atom_moment_muB": {"r²SCAN+rVV10": 1.0, "HSE06+rVV10": 1.0, "rev-vdW-DF2": 1.0, "RPBE": 1.0}, "outcome": "In the atom's deepest minimum the rotated bond has turned back, so the defect is gone, which gains the sheet alone 5.3 eV in r²SCAN+rVV10. The lowest path that was found goes by way of that healed sheet, so its top is no barrier for passing through the defect, and neither that nor a binding energy is given.", "landing_from_above": {"height_A": 2.12, "nearest_neighbours_A": {"C": [2.56, 2.56, 2.56, 2.56, 2.57, 2.57]}, "guest_hirshfeld_moment_muB": 1.48, "guest_bader_charge_e": 1.02, "sheet_bonds_opened": ["C–C from 1.47 to 2.47 Å", "C–C from 1.47 to 2.47 Å"], "sheet_bonds_made": ["C–C from 2.45 to 1.43 Å", "C–C from 2.45 to 1.42 Å"], "largest_move_of_a_sheet_atom_A": 0.99, "cell_moment_muB": {"r²SCAN+rVV10": 2.98, "HSE06+rVV10": 3.0, "rev-vdW-DF2": 2.79, "RPBE": 2.86}, "about_the_moments": "On the finer k-mesh r²SCAN+rVV10 gives the cell 2.04 μB, so these moments, and the splitting of any levels, come partly from the coarser one.", "work_function_of_the_upper_face_eV": 3.2}, "top_of_the_path": {"height_A": 0.14, "nearest_neighbours_A": {"C": [2.14, 2.14, 2.34, 2.34, 2.48, 2.49, 2.53, 2.54]}, "guest_hirshfeld_moment_muB": 0.01, "guest_bader_charge_e": 1.91, "sheet_bonds_opened": ["C–C from 1.47 to 4.49 Å", "C–C from 1.47 to 2.45 Å", "C–C from 1.42 to 3.80 Å"], "sheet_bonds_made": ["C–C from 2.45 to 1.43 Å"], "largest_move_of_a_sheet_atom_A": 1.95, "cell_moment_muB": {"r²SCAN+rVV10": 1.0, "HSE06+rVV10": 1.0, "rev-vdW-DF2": 1.0, "RPBE": 1.0}, "work_function_of_the_upper_face_eV": 4.55, "energy_of_bending_the_sheet_alone_eV": 9.56}, "path": {"about": "From above to below, in r²SCAN+rVV10, without the finer mesh. Energies count from the landing from above, and the images' include the smearing's entropy.", "steps": [{"minimum_eV": 0.0, "height_A": 2.12, "nearest_neighbours_A": {"C": [2.56, 2.56, 2.56, 2.56, 2.57, 2.57]}}, {"hop": "climbed", "top_eV": 7.05, "images_height_A": [2.12, 2.19, 2.13, 2.12, 2.09, 1.93, 1.88, 1.88, 1.85], "images_eV": [0.0, 0.42, 0.12, 0.05, 0.41, 7.05, 4.19, 3.55, 3.46], "images_cell_moment_muB": [3.0, 2.0, 2.0, 2.0, 2.0, 1.0, 1.0, 1.0, 1.0], "its_dips_relaxed": [{"minimum_eV": 0.0, "height_A": 2.14, "nearest_neighbours_A": {"C": [2.57, 2.57, 2.58, 2.58, 2.59, 2.59]}}]}, {"minimum_eV": 3.46, "height_A": 1.85, "nearest_neighbours_A": {"C": [2.31, 2.31, 2.56, 2.56, 2.56, 2.56]}}, {"hop": "not climbed, as it looked far lower than the highest"}, {"minimum_eV": 4.93, "height_A": 2.14, "nearest_neighbours_A": {"C": [2.54, 2.54, 2.55, 2.6, 2.65, 2.68]}}, {"hop": "not climbed, as it looked far lower than the highest"}, {"minimum_eV": 3.88, "height_A": 1.95, "nearest_neighbours_A": {"C": [2.46, 2.46, 2.49, 2.5, 2.58, 2.77, 2.82]}}, {"hop": "not climbed, as it looked far lower than the highest"}, {"minimum_eV": 0.0, "height_A": 2.13, "nearest_neighbours_A": {"C": [2.57, 2.57, 2.58, 2.58, 2.59, 2.59]}}, {"hop": "not climbed, as it looked far lower than the highest"}, {"minimum_eV": 0.0, "height_A": 2.12, "nearest_neighbours_A": {"C": [2.56, 2.56, 2.56, 2.56, 2.57, 2.57]}}, {"hop": "not climbed, as it looked far lower than the highest"}, {"minimum_eV": 0.0, "height_A": 2.14, "nearest_neighbours_A": {"C": [2.56, 2.57, 2.59, 2.59, 2.59, 2.59]}}, {"hop": "a copy of another by symmetry", "top_eV": 8.74, "images_height_A": [2.14, 2.02, 1.73, 1.7, 0.14, -1.38, -1.94, -2.14, -2.12], "images_eV": [0.0, 0.43, 3.61, 5.93, 8.74, 7.3, 3.1, 0.09, 0.0], "images_cell_moment_muB": [2.0, 2.0, 0.0, 1.0, 1.0, 1.0, 1.0, 3.0, 3.0]}, {"minimum_eV": 0.0, "height_A": -2.12, "nearest_neighbours_A": {"C": [2.56, 2.56, 2.56, 2.56, 2.57, 2.57]}}], "crosses_this_far_from_the_axis_A": 1.8}, "structures": {"about": "Cartesian positions in Å, from r²SCAN+rVV10, of the guest and of 24 of the sheet's atoms about its way.", "cell": [[14.728, 0.0, 0.0], [-7.364, 12.755, 0.0], [0.0, 0.0, 14.0]], "empty": ["C -0.31 -0.54 -0.22", "C 0.31 0.54 0.22", "C -1.68 2.41 0.21", "C -0.36 1.84 0.38", "C 1.77 -3.87 -0.25", "C 0.36 -1.84 -0.38", "C 1.68 -2.41 -0.21", "C 1.77 0.61 0.38", "C 2.93 -0.25 0.21", "C 0.72 2.67 0.61", "C 1.95 1.96 0.61", "C 2.92 -1.69 0.00", "C -4.24 -0.40 -0.25", "C -3.13 -3.99 -0.48", "C -1.89 -4.71 -0.48", "C -4.34 -1.82 -0.37", "C -3.17 -2.60 -0.55", "C -2.93 0.25 -0.21", "C -1.77 -0.61 -0.38", "C -2.92 1.69 0.00", "C -0.66 -4.04 -0.55", "C 0.59 -4.66 -0.37", "C -1.95 -1.96 -0.61", "C -0.72 -2.67 -0.61"], "landing_from_above": ["Y 0.61 1.06 2.10", "C 0.61 -0.37 -0.03", "C -0.62 0.35 -0.03", "C -1.85 2.49 0.00", "C -0.62 1.78 -0.03", "C 1.84 -3.90 0.00", "C 0.61 -1.79 -0.01", "C 1.84 -2.49 0.00", "C 1.85 0.35 -0.03", "C 3.08 -0.36 -0.01", "C 0.61 2.49 -0.03", "C 1.85 1.78 -0.03", "C 3.07 -1.78 0.00", "C -4.30 -0.36 0.00", "C -3.07 -3.90 0.00", "C -1.84 -4.61 0.00", "C -4.30 -1.77 0.00", "C -3.07 -2.48 0.00", "C -3.08 0.35 0.00", "C -1.85 -0.36 0.00", "C -3.08 1.77 0.00", "C -0.61 -3.90 0.00", "C 0.61 -4.61 0.00", "C -1.85 -1.78 -0.01", "C -0.61 -2.49 -0.01"], "top_of_the_path": ["Y -1.47 -1.06 -0.20", "C 0.67 -0.30 0.93", "C -0.53 0.50 0.93", "C -1.81 2.41 -0.14", "C -0.57 1.76 0.32", "C 1.88 -3.91 0.41", "C 0.67 -1.82 0.93", "C 1.90 -2.49 0.62", "C 1.90 0.37 0.62", "C 3.12 -0.35 0.53", "C 0.66 2.49 0.24", "C 1.88 1.78 0.40", "C 3.12 -1.78 0.53", "C -4.41 -0.34 -0.67", "C -3.04 -3.86 -0.52", "C -1.81 -4.54 -0.14", "C -4.41 -1.78 -0.67", "C -3.26 -2.52 -1.11", "C -3.26 0.40 -1.12", "C -2.61 -0.39 -2.13", "C -3.04 1.74 -0.52", "C -0.57 -3.89 0.32", "C 0.66 -4.61 0.25", "C -2.60 -1.73 -2.13", "C -0.53 -2.62 0.93"]}, "run_times": ["relaxation with r²SCAN+rVV10 in our DFT code (2 atoms): 4 s on 8 vCPUs (AMD EPYC).", "starting structures, relaxed by the learned potential PET-MAD-S 1.6 (72 atoms): 119 s on 4 vCPUs (AMD EPYC).", "r²SCAN+rVV10 relaxations in our DFT code, with searches for lower electronic states, 17 runs (72 to 73 atoms): 77 to 992 s each on 16 vCPUs (AMD EPYC, Intel Xeon).", "a search for resting places and paths, by the learned potential PET-MAD-S 1.6 (73 atoms): 1,952 s on 8 vCPUs (Intel Xeon).", "r²SCAN+rVV10 climbing elastic band in our DFT code, with a search for lower electronic states at its top, 2 runs (73 atoms): 1,830 to 2,307 s each on 16 vCPUs (AMD EPYC 9755, Intel Xeon).", "single points in our DFT code, with searches for lower electronic states, by r²SCAN+rVV10, rev-vdW-DF2, RPBE, 4 runs (1 to 73 atoms): 76 to 435 s each on 16 vCPUs (AMD EPYC, Intel Xeon).", "HSE06+rVV10 single point in our DFT code, started from r²SCAN+rVV10's, with searches for lower electronic states, 2 runs (73 atoms): 564 to 877 s each on 16 vCPUs (AMD EPYC, Intel Xeon).", "single points in our DFT code, with searches for lower electronic states, by r²SCAN+rVV10 (72 atoms): 345 s on 16 vCPUs (Intel Xeon).", "HSE06+rVV10 single point in our DFT code, started from r²SCAN+rVV10's, with searches for lower electronic states, 2 runs (1 to 72 atoms): 22 to 31 s each on one H200.", "r²SCAN+rVV10 relaxation of the solid metal in our DFT code (2 atoms): 37 s on 8 vCPUs (AMD EPYC)."]}